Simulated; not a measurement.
{"formula": "BaGeO3", "space_group": "P-1", "property": "band gap under pressure", "method": {"name": "r²SCAN, from cells of slightly less and more volume with the shape and atoms relaxed, at 0 K", "program": "dft", "known_error": "In our tests of r²SCAN on nine mostly stiff crystals without moments, the gap's dE/d ln V was on average 1.0 eV from the measured one and its dE/dP 7 meV per GPa, though a soft crystal's error per GPa can be many times that."}, "notes": ["The remaining notes are on the crystal's structure and ground state.", "The gap in r²SCAN is typically 20 to 30% too narrow, by our tests."], "structure": {"cell": {"a": 9.029, "b": 10.393, "c": 11.638, "alpha": 106.03, "beta": 90.24, "gamma": 102.19}, "sites": [["Ba", "2i", 0.0635, 0.3537, 0.1533], ["Ba", "2i", 0.1083, 0.3522, 0.5194], ["Ba", "2i", 0.2488, 0.0034, 0.0091], ["Ba", "2i", 0.2485, 0.9963, 0.506], ["Ba", "2i", 0.4127, 0.6509, 0.3406], ["Ba", "2i", 0.4219, 0.6547, 0.9813], ["Ge", "2i", 0.0036, 0.0068, 0.7512], ["Ge", "2i", 0.1007, 0.7138, 0.2146], ["Ge", "2i", 0.237, 0.2899, 0.8577], ["Ge", "2i", 0.2594, 0.7122, 0.7088], ["Ge", "2i", 0.4038, 0.2894, 0.3529], ["Ge", "2i", 0.4965, 0.9915, 0.7486], ["O", "2i", 0.0003, 0.9176, 0.8558], ["O", "2i", 0.0376, 0.0815, 0.3974], ["O", "2i", 0.0901, 0.3786, 0.8416], ["O", "2i", 0.0904, 0.6157, 0.6316], ["O", "2i", 0.1192, 0.876, 0.1856], ["O", "2i", 0.1267, 0.7322, 0.3665], ["O", "2i", 0.1807, 0.1279, 0.7467], ["O", "2i", 0.2204, 0.6154, 0.1371], ["O", "2i", 0.2459, 0.7412, 0.862], ["O", "2i", 0.2508, 0.2649, 0.9983], ["O", "2i", 0.2824, 0.3849, 0.3202], ["O", "2i", 0.3198, 0.874, 0.6795], ["O", "2i", 0.3721, 0.259, 0.4908], ["O", "2i", 0.3882, 0.1295, 0.241], ["O", "2i", 0.4035, 0.6189, 0.6512], ["O", "2i", 0.4075, 0.3895, 0.8348], ["O", "2i", 0.4585, 0.9185, 0.3547], ["O", "2i", 0.4978, 0.0815, 0.8968]], "relaxed_in": "r²SCAN", "starting_structure": "a calculated one from the Alexandria database"}, "values": {"gap_slope_with_pressure_meV_per_GPa": 39.1, "gap_slope_with_log_volume_eV": -2.44, "least_direct_gap_slope_with_log_volume_eV": -2.45, "hydrostatic_bulk_modulus_GPa": 62.4}, "ground_state": {"method": "r²SCAN", "program": "dft", "energy_above_hull_meV_per_atom": 6, "band_gap_eV": 4.15, "magnetic_order": "none"}, "notes_on_the_results": {"notes": ["With 2% less and more volume (steps of 0.02 in ln V), and the shape and atoms relaxed, the pressure changes by +1.30 and −1.19 GPa, which is a bulk modulus of 62.4 GPa. Each 1% of volume changes a by 0.26%, b by 0.33% and c by 0.44%, and the angles too.", "The r²SCAN gap changes by +49 meV when squeezed and by −49 meV when stretched, so dE/d ln V is −2.44 eV and dE/dP is 39.1 meV per GPa.", "The gap stays direct, so the least direct gap has nearly the same slope.", "The remaining notes are on the crystal's structure and ground state.", "The crystal lies 6 meV per atom above another structure of this formula, one from OQMD in space group C2/c."]}, "run_times": {"this_property": ["r²SCAN relaxation in a fixed cell, 9 runs (60 atoms, 45 k-points): from 75 s (3 steps) to 4.5 min (6 steps) on 16 vCPUs (Intel Xeon), summing to 27 min.", "r²SCAN single point with band energies, 3 runs (60 atoms, 12 k-points, bands at 28 k-points): 19 to 53 s each on 16 vCPUs, summing to 1.9 min.", "Together these used 7.6 vCPU-hours."]}}